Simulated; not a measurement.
{"formula": "ScUS3", "space_group": "Cmcm", "property": "electric field gradients and quadrupole couplings", "method": {"name": "r²SCAN", "program": "dft", "known_error": "In our tests on 74 crystals, none a known magnet or with a U, 83 quadrupole couplings lay typically 10% from the measured ones, but small ones can be far off, and in four salts with nearly degenerate d orbitals Fe's Mössbauer splittings were mostly 1.6 to 3 times too large."}, "notes": ["The gradients are for atoms at rest. Vzz is the tensor's principal value of largest size. A coupling is the size of eQVzz/h, for the isotope's tabulated quadrupole moment Q (Stone, IAEA, INDC(NDS)-0833, 2021). A site's number counts its element's sites in the structure's order.", "Spin–orbit coupling is left out, which can move the gradients at and beside U. In our tests it moved some heavy elements' by next to nothing, and Bi's in Bi₂Se₃ by over half.", "The gradients are those of the magnetic state, whose order, uneven filling of the orbitals or slight distortion can give a site a gradient or an asymmetry that the structure's symmetry forbids. Where it makes a site's atoms differ, the largest is given. An NQR line leaves out the hyperfine field of that order, which would split it.", "The remaining notes are on the crystal's structure and ground state.", "A partly filled 5f shell has several states in r²SCAN, and a calculation can end in one that is up to 0.1 eV per atom above the lowest, with another gap and another ranking of the magnetic orders.", "The ground state's moments on uranium are the spins alone, without the orbital moments that spin–orbit coupling brings. The real moments on uranium, and their order, may be quite different, or they may vanish.", "r²SCAN puts the filled 5f levels of uranium too high and the empty ones too low, so the real gap may be much wider than r²SCAN's.", "The ground state's two gaps alone don't show whether spin–orbit coupling has inverted the bands.", "r²SCAN can choose the wrong magnetic order, or give one to a crystal that really has none."], "caution": "Some of these results are doubtful; see the notes after them.", "structure": {"cell": {"a": 3.76, "b": 12.221, "c": 9.224}, "sites": [["Sc", "4a", 0, 0, 0], ["U", "4c", 0, 0.2526, 0.25], ["S", "4c", 0, 0.9192, 0.25], ["S", "8f", 0, 0.3596, 0.5605]], "relaxed_in": "r²SCAN", "starting_structure": "a calculated one from the Materials Project"}, "values": {"sites": {"Sc": {"Vzz_1e21_V_per_m2": -1.18, "asymmetry": 0.21, "Vzz_axis": "towards a neighbouring S", "isotope": "45Sc", "quadrupole_coupling_size_MHz": 6.29, "highest_NQR_line_MHz": 1.34}, "U": {"Vzz_1e21_V_per_m2": null}, "S1": {"Vzz_1e21_V_per_m2": 1.52, "asymmetry": 0.6, "isotope": "33S", "quadrupole_coupling_size_MHz": 2.55, "highest_NQR_line_MHz": 1.35}, "S2": {"Vzz_1e21_V_per_m2": -2.19, "asymmetry": 0.21, "isotope": "33S", "quadrupole_coupling_size_MHz": 3.68, "highest_NQR_line_MHz": 1.85}}}, "ground_state": {"method": "r²SCAN", "program": "dft", "energy_above_hull_meV_per_atom": 0, "magnetic_order": "antiferromagnetic"}, "notes_on_the_results": {"notes": ["In 10²¹ V/m², Vzz comes out as +15.2 (asymmetry 0.91) at U. That isn't given as a value, since the f shell may be partly filled, and this calculation can't be relied on for which of its orbitals are filled.", "Where the asymmetry is near 1, Vzz's sign and axis say little."]}, "run_times": {"this_property": ["r²SCAN single point with electric field gradients (20 atoms, 216 k-points, spin-polarised): 31 s on 16 vCPUs (AMD EPYC)."]}}